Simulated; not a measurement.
{"formula": "Sr2Ga7Al", "space_group": "P-4m2", "property": "relaxed structure and formation energy", "method": {"name": "r²SCAN", "program": "dft", "known_error": "On alloys and other crystals with few anions or none in our tests, it missed measured formation enthalpies by 0.05 eV per atom and volumes by 1.5% on average. Its competing phases and elements may have used any of our builds. Put on one zero, their energies agreed within 0.13 meV per atom in nine of ten, but about one magnetic run in fifty ended in another state."}, "notes": ["A learned potential took the relaxation's first steps, and DFT finished it. No distortion of lower symmetry was looked for, except any that an order of spins or orbitals brings, so the crystal may be unstable against one.", "The hull is built from a list of measured and predicted phases of these elements, in the same method. Most of those were relaxed by a learned potential and then loosely by DFT, which in a few left the potential's cell as it was.", "The states at the Fermi level are averaged over about 0.1 eV.", "A label such as Ga1 counts that element's sites, in the structure's order.", "The formation energy is relative to fcc Sr (ferromagnetic in r²SCAN, unlike the real metal; the moments lower that metal by about 8 meV per Sr atom), α-Ga and fcc Al.", "Our list of phases has no other structure of this formula, so none was compared."], "values": {"formation_energy_eV_per_atom": -0.463, "energy_above_hull_meV_per_atom": 4, "cohesive_energy_eV_per_atom": 3.17, "band_gap_eV": 0.0, "states_at_fermi_level_per_eV_per_atom": 0.18, "unenhanced_sommerfeld_coefficient_mJ_per_K2_per_mol_of_atoms": 0.43, "density_g_per_cm3": 5.47, "volume_Å3_per_atom": 20.96, "magnetic_order": "none", "dimensions_of_bonding": 3, "is_polar": false, "nearest_neighbours_Å": {"Ga–Ga": 2.52, "Ga–Al": 2.64, "Sr–Ga": 3.36}, "neighbours": {"Sr": "14 Ga at 3.36 to 3.51 Å and 2 Al at 3.51 Å", "Ga1 and Ga2": "8 Ga (4 at 2.62 and 4 at 3.12 Å) and 4 Sr at 3.45 Å [distorted cuboctahedron]", "Ga3": "4 Ga at 2.64 Å, 4 Al at 3.12 Å and 4 Sr at 3.51 Å [distorted cuboctahedron]", "Ga4": "3 Ga (1 at 2.52 and 2 at 2.64 Å), 2 Al at 2.64 Å and 4 Sr at 3.37 Å", "Ga5": "5 Ga (1 at 2.52 and 4 at 2.62 Å) and 4 Sr at 3.36 Å", "Al": "8 Ga (4 at 2.64 and 4 at 3.12 Å) and 4 Sr at 3.51 Å [distorted cuboctahedron]"}, "lowest_mixture_of_other_formulas": [{"formula": "SrGa4", "space_group": "I4/mmm", "share_of_atoms": 0.75, "formation_energy_eV_per_atom": -0.479, "structure_is_from": "the Materials Project"}, {"formula": "SrGa2Al2", "space_group": "I4/mmm", "share_of_atoms": 0.25, "formation_energy_eV_per_atom": -0.433, "structure_is_from": "the Materials Project"}], "energy_above_that_mixture_meV_per_atom": 4}, "structure": {"cell": {"a": 4.413, "c": 10.764}, "sites": [["Sr", "2g", 0, 0.5, 0.2467], ["Ga", "1a", 0, 0, 0], ["Ga", "1b", 0.5, 0.5, 0], ["Ga", "1c", 0.5, 0.5, 0.5], ["Ga", "2g", 0, 0.5, 0.634], ["Ga", "2g", 0, 0.5, 0.8684], ["Al", "1d", 0, 0, 0.5]], "relaxed_in": "r²SCAN", "before_relaxation": {"source": "a calculated one from the Alexandria database", "space_group": "P-4m2", "cell": {"a": 4.437, "c": 10.99}, "sites": [["Sr", "2g", 0, 0.5, 0.2488], ["Ga", "1a", 0, 0, 0], ["Ga", "1b", 0.5, 0.5, 0], ["Ga", "1c", 0.5, 0.5, 0.5], ["Ga", "2g", 0, 0.5, 0.6331], ["Ga", "2g", 0, 0.5, 0.867], ["Al", "1d", 0, 0, 0.5]]}}, "notes_on_the_results": {"notes": ["The relaxed crystal is itself among the listed phases, one from Alexandria.", "No moments survive from a start with parallel spins.", "Its electrons could fill whole bands, but these overlap the next by at least 0.90 eV."]}, "run_times": {"relaxation_and_ground_state": ["The learned potential PET-MAD, first guess at the structure, which DFT may not use (10 atoms): 15 s on 4 vCPUs (AMD EPYC).", "r²SCAN single point, 4 runs (10 atoms): from 11 s (144 k-points, light settings) to 18 s (144 k-points, spin-polarised, light settings) on 4 vCPUs (AMD EPYC), summing to 61 s.", "r²SCAN relaxation (10 atoms, 196 k-points, 5 steps): 10 s on 16 vCPUs (AMD EPYC).", "r²SCAN single point with band energies (10 atoms, 256 k-points, bands at 121 k-points): 12 s on 16 vCPUs (AMD EPYC).", "Together these used 11 vCPU-minutes."]}}